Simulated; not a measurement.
{"formula": "VCoRuRh", "space_group": "Pmmm", "property": "magnetic moments under pressure", "method": {"name": "r²SCAN, from cells of slightly less and more volume with the shape and atoms relaxed, at 0 K", "program": "dft", "known_error": "In our tests of r²SCAN on three strongly magnetic metals, the net moment's fall with pressure was within 12% of the measured one in two of them, but three times too small in YFe₂, and in 29 crystals whose d ln m/d ln V was 1 or more, another meta-GGA found no magnetic order in half, and typically differed by a factor of two in the rest."}, "notes": ["The remaining notes are on the crystal's structure and ground state.", "r²SCAN puts the magnetic metals Cr, Fe and Co too low in energy beside many of their compounds, so one that has been made can seem unstable, most of all where that element is among its competing phases.", "r²SCAN can give a metal moments that are too large, or that the real one lacks, and can choose the wrong order."], "values": {"log_moment_slope_with_log_volume": 2.78, "hydrostatic_bulk_modulus_GPa": 248}, "structure": {"cell": {"a": 3.545, "b": 3.793, "c": 3.779}, "sites": [["V", "1a", 0, 0, 0], ["Co", "1g", 0, 0.5, 0.5], ["Ru", "1f", 0.5, 0.5, 0], ["Rh", "1d", 0.5, 0, 0.5]], "relaxed_in": "r²SCAN", "starting_structure": "a calculated one from the Alexandria database"}, "ground_state": {"method": "r²SCAN", "program": "dft", "energy_above_hull_meV_per_atom": 81, "magnetic_order": "antiferromagnetic"}, "notes_on_the_results": {"notes": ["With 2% less and more volume (steps of 0.02 in ln V), and the shape and atoms relaxed, in the same magnetic order, the pressure changes by +5.19 and −4.73 GPa, which is a bulk modulus of 248 GPa. Each 1% of volume changes a by 0.24%, b by 0.43% and c by 0.33%.", "The integral of the spin density's size, which is 0.50 μB per atom, changes by −5.70% when squeezed and by +5.41% when stretched, so d ln m/d ln V is 2.78."]}, "run_times": {"this_property": ["r²SCAN relaxation in a fixed cell, 6 runs (8 atoms, 880 k-points, spin-polarised, 1 step): 13 to 80 s each on 16 vCPUs, summing to 3.6 min."]}}